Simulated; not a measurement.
{"material": "amorphous SiO₂/largely crystalline HfO₂ with an oxide layer of 75% Hg and 25% Ta", "family": "dipole layers between amorphous silica and largely crystalline hafnia", "design": {"dopant": "Hg", "codopant": "Ta", "share": 25}, "added_cations_1e14_per_cm2": {"Hg": 5.44, "Ta": 1.81}, "method": "Learned potentials made this structure. NEP89 quenched the two films, and PET-MAD relaxed them, and then, with every mass set to 25 u, melted the middle of the stack at 5000 K, held it at 3200 K for 4.5 ps, cooled it to 1400 K in 9 ps and then to 100 K, and relaxed it. r²SCAN at 500 eV (PAW, Γ point, dipole correction) then relaxed it for up to 12 steps, towards 0.12 eV/Å. Atoms tagged 0 stayed where the potentials put them, and those tagged 2 moved as one body. The undoped stacks' and crystalline oxides' values were calculated beforehand in the DFT code, with the same PAW files. A threshold shift is the vacuum step of a blank, which is the same stack with a layer of HfO₂, less this stack's.", "check_against_measurements": "This method missed its check: for six elements, differences between mean shifts were 0.32 V off, where 0.25 was allowed and predicting no change gives 0.44. That supports a large change's direction, and not its size. The other quantities are unchecked. No measured shift was compared for Hg.", "limits": "There is no silicon channel, gate metal or fixed charge, and the layer was put at the interface by hand. The potentials have no explicit long-range electrostatics. PET-MAD's energies favour large dipoles more than r²SCAN's do, so it probably exaggerates differences between layers. The slab's free faces can set its gap. The melt's height is fixed by an assumed volume for each oxide, which the added thickness mostly repeats.", "note": "This is one small glass. Its step scatters from glass to glass by 0.6 to 1.2 V, depending on the layer, so only the mean of many is a prediction. A state's shares are as the DFT code divides it among the atoms, and another division would give other shares.", "zero_of_the_shifts": "The blank only adds HfO₂ to HfO₂, which should shift nothing, yet its vacuum step lies 0.26 ± 0.05 V from that of the stack with no layer, for an unknown cause. So the zero of these shifts is unsure by about that much, and those from the blank were mostly more negative than the measured ones.", "left_out_of_the_mean_because": "the gap was under 0.2 eV", "r2SCAN": {"vacuum_step_hafnia_less_silica_eV": -1.452, "slab_gap_eV": 0.004, "highest_filled_state_shares": {"Si": 0.01, "O": 0.89, "Hf": 0.02, "Hg": 0.08, "Ta": 0.0}, "lowest_empty_state_shares": {"Si": 0.0, "O": 0.89, "Hf": 0.04, "Hg": 0.06, "Ta": 0.0}, "threshold_shift_V": 0.056, "largest_force_left_eV_per_angstrom": 0.04, "dopants": {"Hg": {"effective_coordination_number": 2.21, "oxygen_bond_angstrom": 2.102, "share_of_its_oxygens_on_Si": 0.38, "share_of_its_oxygens_on_Hf": 0.54}, "Ta": {"effective_coordination_number": 4.9, "oxygen_bond_angstrom": 1.932, "share_of_its_oxygens_on_Si": 0.2, "share_of_its_oxygens_on_Hf": 0.8}}, "Si_O_Si_bridges": 42, "oxygens_on_one_Si": 12, "O_O_bonds": 0}, "structure_from_the_learned_potentials": {"cell_angstrom": [10.5, 10.5, 29.0], "elements": "Si O O Si O O O O O O O O O O Si O O O O Si O Si O Si O O O Si O O Si O Si Si O O O O O Si O O Si Si Si Si Si O O O O O O Si Si O O O Si Si Si Si O O O O O O Si Si O O O O Hf O O Hf Hf O O Hf O O O O O Hf Hf O O Hf Hf O O Hf O O O O O Hf O O O Hf Hf Hf O O Hf O O O Hf O O O O O O O O Hf O Hf Hf Hf Hf O O O O O O O O Hf Hf Hf Hf O O O Hg Ta O O O O O O Hg O Hg O Ta O Hg O O Hg Hg", "tags": "1001111100110100100000001010110110011001000101000001100100111100111110012212212222211111122211212111212122211212122211221122112121112212122211111111111111111111111", "positions_angstrom": [[5.887, 5.668, 9.756], [6.033, 1.217, 6.231], [3.886, 8.082, 8.547], [4.024, 4.445, 11.4], [1.877, 0.967, 12.262], [1.035, 6.123, 11.698], [7.838, 9.596, 10.172], [7.474, 5.928, 9.897], [4.447, 2.524, 7.957], [1.002, 2.716, 5.194], [4.134, 5.613, 12.527], [2.922, 6.333, 15.886], [8.086, 0.843, 7.916], [1.471, 7.828, 9.667], [3.244, 1.565, 8.487], [6.092, 9.52, 7.763], [2.966, 7.927, 11.795], [9.304, 9.105, 7.965], [6.905, 5.936, 5.959], [1.547, 9.244, 5.798], [5.449, 5.414, 8.21], [9.769, 4.477, 8.426], [0.288, 3.91, 7.326], [2.596, 6.413, 5.921], [7.123, 1.517, 10.406], [10.462, 9.365, 5.518], [1.1, 3.388, 11.36], [6.982, 0.121, 6.933], [6.588, 9.555, 15.162], [5.423, 4.333, 10.593], [2.14, 1.703, 5.809], [2.866, 4.898, 10.313], [4.388, 7.15, 11.995], [4.805, 9.402, 8.734], [7.857, 9.764, 5.864], [9.659, 0.877, 9.849], [4.439, 3.73, 16.589], [8.753, 5.523, 7.736], [1.642, 5.239, 5.323], [2.299, 2.253, 11.452], [5.622, 3.816, 6.058], [9.032, 7.354, 5.902], [8.516, 5.862, 6.172], [10.297, 3.196, 19.047], [4.952, 2.414, 6.406], [10.158, 8.636, 13.314], [9.152, 8.893, 6.33], [4.192, 6.049, 5.901], [2.104, 0.169, 5.257], [2.278, 7.878, 5.216], [9.487, 4.816, 5.311], [2.761, 1.882, 9.954], [8.906, 7.458, 13.269], [5.515, 5.344, 6.574], [2.284, 7.912, 8.298], [5.296, 9.807, 10.22], [2.138, 6.531, 7.476], [2.01, 1.713, 7.445], [8.792, 10.287, 9.0], [1.459, 7.649, 11.278], [1.274, 4.861, 10.708], [8.683, 2.15, 10.33], [3.814, 0.082, 8.325], [1.738, 9.137, 7.401], [0.225, 5.155, 9.533], [8.905, 3.324, 9.209], [5.136, 6.901, 10.541], [3.598, 3.051, 12.1], [6.619, 0.01, 10.894], [0.465, 4.179, 5.736], [3.65, 2.209, 5.459], [6.22, 0.076, 12.453], [7.404, 10.141, 23.74], [2.157, 3.13, 23.757], [6.867, 10.05, 17.049], [2.157, 10.135, 23.745], [4.6, 6.627, 23.806], [5.058, 8.543, 19.252], [6.029, 3.13, 22.266], [9.844, 3.134, 23.803], [7.404, 3.137, 23.733], [0.784, 10.135, 22.273], [9.846, 6.637, 23.797], [0.428, 4.454, 18.29], [8.848, 6.546, 20.092], [2.212, 8.711, 17.522], [6.746, 1.437, 17.969], [4.605, 5.792, 16.925], [7.359, 5.153, 19.588], [2.156, 6.637, 23.756], [4.6, 3.125, 23.801], [0.786, 3.136, 22.282], [2.487, 1.226, 19.623], [0.335, 6.985, 16.64], [10.169, 4.885, 21.988], [5.115, 2.848, 18.387], [2.193, 8.383, 21.794], [8.875, 10.201, 16.826], [1.009, 10.289, 20.216], [9.679, 1.92, 18.212], [7.441, 8.384, 21.788], [10.054, 6.298, 18.36], [10.167, 8.386, 21.982], [10.136, 8.361, 18.861], [2.196, 4.887, 21.8], [8.699, 8.385, 23.37], [3.448, 1.378, 23.379], [7.92, 1.592, 19.674], [4.914, 9.436, 17.423], [7.442, 4.893, 21.784], [3.202, 10.458, 16.648], [4.6, 10.127, 23.804], [1.171, 6.618, 19.99], [9.846, 10.135, 23.796], [8.696, 1.385, 23.367], [7.44, 1.386, 21.782], [7.117, 8.465, 18.221], [6.201, 6.848, 20.18], [10.168, 1.388, 21.983], [4.913, 1.378, 21.982], [6.2, 9.952, 20.191], [3.979, 1.212, 18.104], [4.918, 4.881, 21.991], [3.448, 8.377, 23.379], [8.804, 10.41, 19.978], [5.043, 9.771, 14.039], [8.696, 4.885, 23.371], [1.626, 8.559, 19.471], [6.03, 10.131, 22.271], [3.552, 3.088, 19.643], [4.315, 0.837, 15.163], [3.41, 9.678, 19.712], [2.192, 1.39, 21.794], [4.916, 8.379, 21.988], [8.336, 5.468, 17.883], [7.406, 6.636, 23.75], [0.843, 7.913, 14.144], [0.787, 6.636, 22.279], [6.035, 6.631, 22.276], [3.452, 4.878, 23.384], [8.279, 8.523, 19.858], [1.211, 10.15, 15.769], [3.453, 8.935, 15.109], [6.352, 3.041, 20.1], [5.506, 2.96, 14.886], [1.809, 7.816, 15.797], [0.265, 8.607, 11.778], [6.02, 6.504, 15.881], [8.973, 2.647, 11.836], [3.947, 6.879, 18.568], [8.876, 3.473, 19.857], [9.526, 9.996, 13.745], [2.763, 5.081, 19.58], [0.932, 2.722, 20.104], [8.205, 6.778, 11.501], [10.077, 2.025, 15.421], [10.412, 0.729, 16.684], [5.723, 4.836, 18.398], [7.354, 2.638, 13.151], [5.276, 7.988, 13.004], [1.573, 1.012, 17.802], [7.472, 7.083, 14.718], [0.395, 1.337, 13.621]]}, "structure_after_r2SCAN": {"cell_angstrom": [10.5, 10.5, 29.0], "elements": "Si O O Si O O O O O O O O O O Si O O O O Si O Si O Si O O O Si O O Si O Si Si O O O O O Si O O Si Si Si Si Si O O O O O O Si Si O O O Si Si Si Si O O O O O O Si Si O O O O Hf O O Hf Hf O O Hf O O O O O Hf Hf O O Hf Hf O O Hf O O O O O Hf O O O Hf Hf Hf O O Hf O O O Hf O O O O O O O O Hf O Hf Hf Hf Hf O O O O O O O O Hf Hf Hf Hf O O O Hg Ta O O O O O O Hg O Hg O Ta O Hg O O Hg Hg", "tags": "1001111100110100100000001010110110011001000101000001100100111100111110012212212222211111122211212111212122211212122211221122112121112212122211111111111111111111111", "positions_angstrom": [[5.926, 5.688, 9.744], [6.033, 1.217, 6.231], [3.886, 8.082, 8.547], [4.055, 4.49, 11.395], [1.921, 1.004, 12.249], [1.073, 6.165, 11.706], [7.872, 9.595, 10.166], [7.513, 5.956, 9.904], [4.447, 2.524, 7.957], [1.002, 2.716, 5.194], [4.194, 5.657, 12.524], [3.153, 6.428, 15.978], [8.086, 0.843, 7.916], [1.486, 7.835, 9.675], [3.244, 1.565, 8.487], [6.092, 9.52, 7.763], [3.052, 7.96, 11.783], [9.304, 9.105, 7.965], [6.905, 5.936, 5.959], [1.547, 9.244, 5.798], [5.449, 5.414, 8.21], [9.769, 4.477, 8.426], [0.288, 3.91, 7.326], [2.596, 6.413, 5.921], [7.164, 1.525, 10.384], [10.462, 9.365, 5.518], [1.13, 3.43, 11.378], [6.982, 0.121, 6.933], [6.889, 9.579, 15.164], [5.454, 4.363, 10.593], [2.14, 1.703, 5.809], [2.887, 4.939, 10.317], [4.475, 7.187, 11.984], [4.805, 9.402, 8.734], [7.857, 9.764, 5.864], [9.7, 0.867, 9.82], [4.722, 3.856, 16.628], [8.753, 5.523, 7.736], [1.642, 5.239, 5.323], [2.331, 2.305, 11.44], [5.622, 3.816, 6.058], [9.032, 7.354, 5.902], [8.516, 5.862, 6.172], [10.654, 3.277, 19.079], [4.952, 2.414, 6.406], [10.328, 8.654, 13.339], [9.152, 8.893, 6.33], [4.192, 6.049, 5.901], [2.104, 0.169, 5.257], [2.278, 7.878, 5.216], [9.487, 4.816, 5.311], [2.773, 1.906, 9.953], [9.059, 7.51, 13.255], [5.515, 5.344, 6.574], [2.284, 7.912, 8.298], [5.32, 9.831, 10.218], [2.138, 6.531, 7.476], [2.01, 1.713, 7.445], [8.811, 10.291, 8.98], [1.542, 7.677, 11.278], [1.292, 4.9, 10.708], [8.732, 2.135, 10.303], [3.814, 0.082, 8.325], [1.738, 9.137, 7.401], [0.22, 5.162, 9.547], [8.915, 3.321, 9.202], [5.199, 6.937, 10.528], [3.626, 3.095, 12.093], [6.66, 0.02, 10.858], [0.465, 4.179, 5.736], [3.65, 2.209, 5.459], [6.337, 0.09, 12.437], [7.811, 10.254, 23.756], [2.563, 3.243, 23.773], [7.205, 10.148, 17.022], [2.563, 10.248, 23.761], [5.006, 6.74, 23.822], [5.467, 8.645, 19.286], [6.435, 3.243, 22.282], [10.25, 3.247, 23.819], [7.81, 3.25, 23.749], [1.19, 10.248, 22.29], [10.252, 6.75, 23.813], [0.771, 4.514, 18.27], [9.216, 6.627, 20.062], [2.543, 8.78, 17.563], [7.115, 1.535, 17.956], [4.843, 5.895, 16.975], [7.696, 5.226, 19.589], [2.562, 6.75, 23.772], [5.006, 3.238, 23.817], [1.192, 3.249, 22.298], [2.869, 1.332, 19.642], [0.558, 7.148, 16.649], [10.575, 4.998, 22.004], [5.49, 2.954, 18.362], [2.599, 8.496, 21.81], [9.222, 10.225, 16.942], [1.405, 10.38, 20.205], [10.038, 1.974, 18.28], [7.847, 8.497, 21.805], [10.396, 6.34, 18.335], [10.574, 8.499, 21.998], [10.554, 8.409, 18.962], [2.602, 5.0, 21.817], [9.105, 8.498, 23.387], [3.855, 1.49, 23.395], [8.269, 1.681, 19.686], [5.266, 9.526, 17.46], [7.849, 5.006, 21.8], [3.553, 10.526, 16.691], [5.006, 10.24, 23.82], [1.571, 6.667, 19.966], [10.252, 10.248, 23.812], [9.102, 1.498, 23.384], [7.846, 1.499, 21.798], [7.468, 8.59, 18.253], [6.602, 6.988, 20.175], [10.574, 1.501, 22.0], [5.319, 1.491, 21.998], [6.638, 10.12, 20.182], [4.36, 1.306, 18.14], [5.324, 4.994, 22.007], [3.854, 8.49, 23.395], [9.206, 10.491, 20.017], [5.322, 9.786, 14.048], [9.102, 4.998, 23.387], [2.072, 8.623, 19.513], [6.436, 10.244, 22.287], [3.928, 3.21, 19.631], [4.614, 0.872, 15.189], [3.817, 9.813, 19.759], [2.599, 1.503, 21.81], [5.322, 8.492, 22.004], [8.681, 5.481, 17.886], [7.812, 6.749, 23.766], [1.049, 7.97, 14.159], [1.193, 6.749, 22.295], [6.441, 6.744, 22.292], [3.858, 4.991, 23.4], [8.653, 8.595, 19.883], [1.495, 10.146, 15.828], [3.724, 8.983, 15.155], [6.736, 3.147, 20.081], [5.603, 3.109, 14.815], [2.058, 7.93, 15.797], [0.392, 8.678, 11.807], [6.249, 6.602, 15.944], [9.053, 2.6, 11.815], [4.23, 7.068, 18.661], [9.245, 3.565, 19.888], [9.704, 10.01, 13.844], [3.1, 5.14, 19.631], [1.321, 2.833, 20.112], [8.27, 6.853, 11.48], [10.343, 2.02, 15.487], [10.742, 0.768, 16.766], [6.005, 4.979, 18.454], [7.39, 2.743, 13.042], [5.392, 8.011, 12.995], [1.951, 1.099, 17.805], [7.669, 7.132, 14.715], [0.481, 1.366, 13.623]]}, "run_times": ["melt and quench of 2 cells with the learned potential PET-MAD, 64 runs (163 atoms): 2,090 to 4,747 s each on 4 vCPUs (AMD EPYC, Intel Xeon).", "r²SCAN relaxation, 121 runs (163 atoms): 178 to 1,068 s each on 16 vCPUs (AMD EPYC, Intel Xeon).", "HSE06 single point, 3 runs (163 atoms): 569 to 988 s each on 16 vCPUs (AMD EPYC, Intel Xeon)."]}